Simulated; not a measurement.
{"formula": "Sr5Mg4Al", "space_group": "P4/mmm", "property": "Bader charges", "method": {"name": "r²SCAN, with Bader's analysis of the density", "program": "our DFT code", "known_error": "In our tests on over 100 crystals, our DFT code's and VASP's mean charges of an element differed by 0.01 e in the median, and by about 0.3 e at most, in perchlorates, where our DFT code's match a calculation with all the electrons."}, "notes": ["Sites are numbered by element in the order of the structure's list, and are given only where an element's atoms differ by 0.05 e or more.", "A Bader charge is not an oxidation state: in a salt it's usually smaller, and in an alloy it also counts how the atoms share the space.", "Our own script averages the atoms' charges, and gives any maximum of the density on a bond between two like atoms of a non-metal or metalloid to those atoms.", "Electrons between the atoms, as in an electride, count as an atom's unless the density has a maximum there."], "structure": {"cell": {"a": 4.1, "c": 21.16}, "sites": [["Sr", "1a", 0, 0, 0], ["Sr", "2g", 0, 0, 0.2056], ["Sr", "2g", 0, 0, 0.4105], ["Mg", "2h", 0.5, 0.5, 0.1023], ["Mg", "2h", 0.5, 0.5, 0.3082], ["Al", "1d", 0.5, 0.5, 0.5]], "relaxed_in": "r²SCAN", "starting_structure": "a calculated one from the Alexandria database"}, "values": {"mean_charges_e": {"Sr": 1.16, "Mg": -1.06, "Al": -1.55}, "charges_of_unlike_sites_e": {"Sr1": 1.13, "Sr2": 1.13, "Sr3": 1.2, "Mg1": -1.13, "Mg2": -0.99}, "mean_basin_volumes_Å3": {"Sr": 24.8, "Mg": 46.5, "Al": 46.1}}, "ground_state": {"method": "r²SCAN", "program": "our DFT code", "energy_above_hull_meV_per_atom": 58, "magnetic_order": "none"}, "run_times": {"this_property": ["Our DFT code, r²SCAN single point with Bader charges (10 atoms, 288 k-points): 25 s on 4 vCPUs (AMD EPYC)."]}}